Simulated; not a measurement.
{"formula": "Co5IrPt6", "space_group": "Immm", "property": "plasma frequency and Fermi velocity", "method": {"name": "r²SCAN", "program": "The DFT code and BoltzTraP2 26.3.1", "known_error": "In our tests on 28 metals, its plasma frequencies missed the measured ones by 13% in the median and were mostly too high, most of all in the magnets Fe and FeSn, at 1.7 and 2.6 times the measured."}, "notes": ["BoltzTraP2 interpolated the bands from 11197 irreducible k-points. The sums over the Fermi surface are at 300 K, without spin–orbit coupling. The plasma frequency is Drude's, unscreened. All electrons are taken to have one mean free path λ, which isn't calculated. Correlations that make electrons heavier are left out.", "These are the figures of the magnetic order that is given, and can change much with that order.", "The remaining notes are on the crystal's structure and ground state.", "r²SCAN puts the magnetic metals Cr, Fe and Co too low in energy beside many of their compounds, so one that has been made can seem unstable, most of all where that element is among its competing phases.", "The magnetic orders were compared without spin–orbit coupling, which is strong on Ir, and can change which is lowest.", "r²SCAN can give a metal moments that are too large, or that the real one lacks, and can choose the wrong order."], "values": {"plasma_frequency_eV": 3.99, "rms_fermi_velocity_1e5_m_per_s": 3.83, "resistivity_times_mean_free_path_1e-16_ohm_m2": 14.8, "lowest_plasma_frequency_eV": 3.5, "highest_plasma_frequency_eV": 4.54, "resistivity_times_mean_free_path_along_best_axis_1e-16_ohm_m2": 11.4, "resistivity_times_mean_free_path_along_worst_axis_1e-16_ohm_m2": 17.8, "spin_polarisation_of_current_percent": 39}, "structure": {"cell": {"a": 3.822, "b": 7.585, "c": 11.335}, "sites": [["Co", "2a", 0, 0, 0], ["Co", "4i", 0, 0, 0.3353], ["Co", "4j", 0.5, 0, 0.1666], ["Ir", "2d", 0.5, 0, 0.5], ["Pt", "4h", 0, 0.2571, 0.5], ["Pt", "8l", 0, 0.2446, 0.168]], "relaxed_in": "r²SCAN", "starting_structure": "a calculated one from the Alexandria database"}, "ground_state": {"method": "r²SCAN", "program": "dft", "energy_above_hull_meV_per_atom": 30, "magnetic_order": "ferromagnetic"}, "notes_on_the_results": {"notes": ["The plasma frequency is 4.54 eV along a, 3.86 along c and 3.50 along b, with a root mean square of 3.99.", "The resistivity times λ is 11.4 × 10⁻¹⁶ Ω m² along a, 17.1 along c and 17.8 along b, with a harmonic mean of 14.8.", "The mean plasma frequency is 3.33 eV for the majority spin and 2.20 eV for the minority spin, which add in squares. In these sums the two spins have 0.16 and 0.40 states per eV and atom, with root-mean-square velocities of 5.94 and 2.51 × 10⁵ m/s. With one relaxation time, the current's spin polarisation is 39%, in favour of the majority spin."]}, "run_times": {"this_property": ["r²SCAN single point with band energies, 61 runs (12 atoms, 648 k-points, spin-polarised): from 21 s (bands at 78 k-points) to 2.2 min (bands at 320 k-points) on 16 vCPUs, summing to 51 min.", "BoltzTraP2, band interpolation and Boltzmann transport, 4 runs (12 atoms): from 11 s (19 bands, 78 irreducible k-points) to 22 s (20 bands, 1,319 irreducible k-points) on 4 vCPUs (AMD EPYC), summing to 72 s.", "BoltzTraP2, band interpolation and Boltzmann transport, 2 runs (12 atoms, 20 bands): 65 s (3,789 irreducible k-points) and 7.5 min (11,197 irreducible k-points) on 32 vCPUs (Intel Xeon).", "Together these used 18 vCPU-hours."]}}